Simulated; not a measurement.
{"reaction": "SbHMe2 → SbMe2 + H", "what": "Loss of H from hydridodimethylantimony as a radical, in the gas", "ligands": {"Me": "methyl"}, "about": "Each species is calculated as one uncharged molecule in vacuum, in its lowest form found, whatever its form in a real solid, liquid or vapour. Molecules are chosen to fill series, and some have never been made.", "series": ["Loss of H from MHMe2 as a radical, in the gas", "Loss of X from SbMe2X as a radical, in the gas", "Loss of H from SbHZ2 as a radical, in the gas"], "method": {"program": "The DFT code, in Gaussian basis sets, with all electrons and scalar relativity (X2C).", "structures": "Shapes, conformers and spins were searched with the learned potential OrbMol-v2. The lowest few of each spin were then relaxed in PBE0-D3(BJ), which also gave the harmonic vibrations. That used x2c-TZVPPall on C and H, and the energies' basis on other atoms.", "energies": "Single points on those structures, each with a search for lower electronic states, in x2c-TZVPPall (quadruple zeta from K on) with added diffuse functions, and with no counterpoise correction. Open shells are unrestricted, and so is a singlet where that lowers it. Each species has the spin that is lowest in ωB97M-V, which is the main method. ωB97M(2) is a double hybrid.", "CCSD(T)": "On restricted Hartree–Fock orbitals, in x2c-TZVPPall, plus MP2's change on going to x2c-QZVPPall with added diffuse functions. Hf to Hg instead have cc-pwCVTZ-PP and cc-pwCVQZ-PP, with core potentials. The valence is correlated, with any shells just under it, and the rest is frozen. It isn't extrapolated to a complete basis.", "thermal_terms": "An ideal gas at 1 bar, of rigid rotors with PBE0-D3(BJ)'s unscaled harmonic vibrations. The entropy of modes under about 100 cm⁻¹ is damped by Grimme's formula. Only one conformer counts, so entropies and free energies of floppy molecules are rough. All the methods share these terms, and the spin–orbit shift.", "charges_and_bond_orders": "Intrinsic charges and spin populations come from the DFT code's own form of intrinsic atomic orbitals, and bond orders are Wiberg–Mayer indices in similar orbitals.", "spin_orbit_coupling": "Its shift is that of self-consistent two-component PBE0, in a triple-zeta basis with spin–orbit core potentials on heavy atoms. A light degenerate radical has its first-order lowering instead, and a free F, Cl or Br atom has its hydride's shift plus that lowering (an atom's from the DFT code's built-in PBE atom)."}, "check_against_measurements": "On 36 measured main-group bond enthalpies (nearly all to H, halogens or alkyls, and none of them to Ga or In), ωB97M-V is off by a mean of 10 kJ/mol (3.1%), and passes the marks that were set beforehand. Its changes between like molecules are 18% off, and 40 of the 40 clear ones have the right sign. The other methods' mean errors are PBE0-D3(BJ) 4.7% on 39, r²SCAN-D4 5.4% on 39, ωB97M(2) 3.3%, CCSD(T) 3.3% on 38. Cases that the two ωB97M functionals were probably fitted to don't count for those.", "check_of_the_search": "Of 139 random reactions that were searched again, with 2.5 times the effort and other random starts, 0 of 263 species and 2 of 32 saddles came out over 4 kJ/mol lower. The largest fall in a barrier was 41 kJ/mol (13%). The reaction enthalpies moved by a mean of 0.1 kJ/mol (0.04%). That leaves out 1 whose repeat hadn't ended.", "products_less_reactants": {"enthalpy_at_298_K_kJ_per_mol": {"ωB97M-V": 276.2, "PBE0-D3(BJ)": 269.0, "r²SCAN-D4": 270.6, "ωB97M(2)": 279.9, "CCSD(T)": 278.8}, "agreement": "The 5 values agree on its sign. They span 11 kJ/mol, or 4% of ωB97M-V's.", "its_parts_kJ_per_mol": {"ωB97M-V electronic energy": 292.1, "spin–orbit shift": -0.8, "PBE0-D3(BJ) zero-point energy": -20.6, "heating to 298 K": 5.6}, "PBE0-D3(BJ)_entropy_at_298_K_J_per_mol_K": 112, "ωB97M-V_Gibbs_energy_at_1_bar_kJ_per_mol": {"298 K": 243, "500 K": 220, "700 K": 196}, "D3(BJ)_dispersion's_part_of_PBE0's_value_kJ_per_mol": 1.8}, "the_broken_bond_in_PBE0-D3(BJ)": {"ligand": "H", "distances_Å": {"Sb–H": 1.716}, "bond_order": 0.96, "relaxed_force_constant_N_per_m": 219, "ligand's_intrinsic_charge_e": -0.12, "ligand's_Bader_charge_e": -0.35, "electronic_energy_to_part_the_unrelaxed_fragments_kJ_per_mol": 285, "their_relaxation_afterwards_kJ_per_mol": {"the rest": -1, "the ligand": 0}}, "ceilings_on_the_rate": {"method": "A rough ceiling, as no path was searched: the equilibrium constant, times the rate at which the two products would rejoin if every collision of hard spheres 5 Å across did so, and at most kT/h. A barrier to rejoining, a change of spin or the need to line up makes the real rate lower, perhaps by powers of ten. It's the forward rate alone, in the high-pressure limit, so a small molecule at a reactor's pressure can be far slower, and a surface far faster. The rates aren't checked against measurements, and an error of 10 kJ/mol changes one 8-fold at 300 °C. The methods share their entropies, whose error can be tenfold too, and isn't in the spread.", "200 °C": {"log10_of_the_rate_per_s": {"ωB97M-V": -14.0, "PBE0-D3(BJ)": -13.2, "r²SCAN-D4": -13.4, "ωB97M(2)": -14.4, "CCSD(T)": -14.3}, "spread_across_methods_in_powers_of_ten": 1.2, "in_ωB97M-V": {"set_by": "the products' parting", "ΔH_kJ_per_mol": 278, "log10_of_the_prefactor_of_exp(−ΔH/RT)_per_s": 16.7}}, "300 °C": {"log10_of_the_rate_per_s": {"ωB97M-V": -8.7, "PBE0-D3(BJ)": -8.1, "r²SCAN-D4": -8.2, "ωB97M(2)": -9.0, "CCSD(T)": -8.9}, "spread_across_methods_in_powers_of_ten": 1.0, "in_ωB97M-V": {"set_by": "the products' parting", "ΔH_kJ_per_mol": 279, "log10_of_the_prefactor_of_exp(−ΔH/RT)_per_s": 16.7}}, "400 °C": {"log10_of_the_rate_per_s": {"ωB97M-V": -5.0, "PBE0-D3(BJ)": -4.4, "r²SCAN-D4": -4.5, "ωB97M(2)": -5.3, "CCSD(T)": -5.2}, "spread_across_methods_in_powers_of_ten": 0.8, "in_ωB97M-V": {"set_by": "the products' parting", "ΔH_kJ_per_mol": 279, "log10_of_the_prefactor_of_exp(−ΔH/RT)_per_s": 16.7}}}, "species": [{"species": "SbHMe2", "name": "hydridodimethylantimony", "formula": "C2H7Sb", "spin": "singlet", "starts_relaxed": {"by the learned potential": 16, "by DFT, until clearly higher": 1}, "in_PBE0-D3(BJ)": {"bonds_to_the_centre": [{"ligand": "H", "count": 1, "distances_Å": {"Sb–H": 1.716}, "bond_order": 0.96, "relaxed_force_constant_N_per_m": 219, "ligand's_intrinsic_charge_e": -0.12}, {"ligand": "Me", "count": 2, "distances_Å": {"Sb–C": 2.159}, "bond_order": 0.96, "relaxed_force_constant_N_per_m": 207, "ligand's_intrinsic_charge_e": -0.23}], "angles_degrees": {"C–Sb–C": [95], "C–Sb–H": [94]}, "centre's_charge_e": {"intrinsic": 0.58, "Bader": 1.04}, "dipole_moment_D": 0.78, "highest_filled_level_eV": -6.67, "orbital_gap_eV": 6.3, "zero_point_energy_kJ_per_mol": 208.3, "entropy_at_298_K_J_per_mol_K": 325, "strongest_harmonic_infrared_bands_[cm⁻¹,km/mol]": [[521, 45], [833, 52], [847, 28], [1929, 209], [3064, 25]], "atoms_Å": "Sb 0.000 0.000 0.000; H 0.953 -1.383 0.347; C -1.318 -0.303 1.683; H -2.174 0.364 1.584; H -1.663 -1.335 1.716; H -0.793 -0.063 2.606; C -1.256 -1.040 -1.413; H -1.616 -1.975 -0.987; H -0.695 -1.246 -2.323; H -2.104 -0.402 -1.660"}}, {"species": "SbMe2", "name": "dimethylantimony", "formula": "C2H6Sb", "spin": "doublet", "⟨S²⟩_in_ωB97M-V": 0.754, "starts_relaxed": {"by the learned potential": 16, "by DFT, until clearly higher": 1}, "in_PBE0-D3(BJ)": {"bonds_to_the_centre": [{"ligand": "Me", "count": 2, "distances_Å": {"Sb–C": 2.16}, "bond_order": 0.97, "relaxed_force_constant_N_per_m": 205, "ligand's_intrinsic_charge_e": -0.23}], "angles_degrees": {"C–Sb–C": [93]}, "centre's_charge_e": {"intrinsic": 0.46, "Bader": 0.7}, "centre's_intrinsic_spin_population": 1.01, "dipole_moment_D": 0.82, "highest_filled_level_eV": -5.53, "orbital_gap_eV": 3.17, "zero_point_energy_kJ_per_mol": 187.7, "entropy_at_298_K_J_per_mol_K": 322, "strongest_harmonic_infrared_bands_[cm⁻¹,km/mol]": [[522, 40], [838, 24], [1455, 16], [3054, 23], [3163, 12]], "atoms_Å": "Sb 0.000 0.000 0.000; C 1.793 -0.312 -1.163; H 2.605 0.291 -0.754; H 2.077 -1.364 -1.120; H 1.621 -0.027 -2.200; C 0.912 -0.697 1.830; H 0.193 -0.646 2.646; H 1.244 -1.728 1.705; H 1.774 -0.073 2.070"}}, {"species": "H", "name": "hydrogen atom", "formula": "H", "smiles": "[H]", "spin": "doublet", "⟨S²⟩_in_ωB97M-V": 0.75}], "run_times": ["search over shapes, conformers and spins, with the learned potential OrbMol-v2, 2 runs (9 to 10 atoms): 25 to 35 s each on 4 vCPUs (AMD EPYC, Intel Xeon).", "PBE0-D3(BJ) relaxations and vibrations, in the DFT code, 3 runs (1 to 10 atoms): 4 to 124 s each on 4 vCPUs (AMD EPYC, Intel Xeon).", "single points in four functionals, with PBE0's charges and bond orders, in the DFT code, 3 runs (1 to 10 atoms): 7 to 84 s each on 4 vCPUs (AMD EPYC, Intel Xeon).", "PBE0 single points without and with spin–orbit coupling, in the DFT code, 3 runs (1 to 10 atoms): 3 to 20 s each on 4 vCPUs (AMD EPYC).", "CCSD(T) in a triple-zeta basis, and MP2 in a quadruple-zeta one, in the DFT code, 2 runs (9 to 10 atoms): 37 to 71 s each on 8 vCPUs (AMD EPYC, Intel Xeon).", "CCSD(T) in a triple-zeta basis, and MP2 in a quadruple-zeta one, in the DFT code (1 atoms): 2 s on 4 vCPUs (AMD EPYC).", "PBE0-D3(BJ) single points of the two unrelaxed fragments, in the DFT code (9 atoms): 6 s on 4 vCPUs (AMD EPYC)."]}